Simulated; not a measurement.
{"formula": "RhPt3Zn", "space_group": "Cmcm", "property": "optical response and colour of a metal", "method": {"name": "r²SCAN", "program": "dft", "known_error": "In our tests on 21 metals, its reflectance near 633 nm missed the measured one by 4 percentage points in the median, but by 19 to 28 in copper, TiN and AuAl₂, and in an earlier test by 38 in VN."}, "notes": ["The spectrum is that of independent particles, without local fields or spin–orbit coupling. The free electrons' damping isn't calculated, but taken as 0.1 eV. The transitions between bands are smeared by 0.1 eV, and their lifetimes, which would smooth peaks and dips, are left out.", "A reflectance is a flat surface's at normal incidence, and the colour is that of its mirror reflection in daylight. They and ε are means over polarisations. The film is free-standing and has that mean ε, and the sunlight is AM1.5G. The sphere is far smaller than the wavelength, and a value for a range is a mean over photon energy.", "The lowest plasmon is taken as the first energy at which ε₁ rises through zero with an ε₂ under 2, or under 5 if that zero is sharp."], "values": {"unscreened_plasma_energy_of_free_electrons_eV": 4.31, "least_unscreened_plasma_energy_over_polarisations_eV": 2.73, "polarisation_of_plasmon_and_onset": "along c", "lowest_plasmon_eV": null, "interband_onset_eV": null, "reflectance_percent": {"450 nm": 66, "550 nm": 69, "633 nm": 70, "650 nm": 70}, "permittivity_at_633_nm": {"ε1": -13, "ε2": 33}, "interband_ε2": {"0.5 eV": 111, "0.75 eV": 79, "1 eV": 62, "1.25 eV": 53, "1.5 eV": 43, "2 eV": 32, "3 eV": 15, "5 eV": 4.7}, "plasmonic_quality_−ε1/ε2_at_633_nm": 0.4, "colour_CIELAB": {"L*": 86, "a*": 0, "b*": 3, "C*": 3}, "sunlight_absorbed_by_an_opaque_piece_percent": 29, "daylight_through_a_10_nm_film_percent": 14, "width_of_hyperbolic_range_eV": 0.0, "absorption_of_a_small_sphere_in_water_um2_per_um3": {"400 to 700 nm": 11, "700 to 1350 nm": 2.8}, "mean_interband_ε2_from_800_to_2500_nm": 66}, "structure": {"cell": {"a": 3.865, "b": 19.476, "c": 3.874}, "sites": [["Rh", "4c", 0, 0.1514, 0.25], ["Pt", "4c", 0, 0.5545, 0.25], ["Pt", "4c", 0, 0.7484, 0.25], ["Pt", "4c", 0, 0.9483, 0.25], ["Zn", "4c", 0, 0.3505, 0.25]], "relaxed_in": "r²SCAN", "starting_structure": "a calculated one from the Alexandria database"}, "ground_state": {"method": "r²SCAN", "program": "dft", "energy_above_hull_meV_per_atom": 26, "magnetic_order": "none"}, "notes_on_the_results": {"notes": ["The free electrons' plasma energy is 4.31 eV (4.8 along a, 2.7 along b and 5.0 along c). The plasmon is given for light polarised along c, where the crystal conducts best. That polarisation's ε₁ first rises through zero at 7.25 eV, but with an ε₂ of 4.2 that is too damped to count as a plasmon. With such a loss a zero counts only if its width is under a fifth of its energy, and this one's width is more than that energy. That polarisation has no plasmon up to 24 eV.", "For light polarised along c, the ε₂ of the transitions between bands is already over 1 at 0.3 eV, the lowest energy that is looked at, so no onset is given.", "At 633 nm, depending on the polarisation, it reflects 70% along a, 68% along b and 72% along c, a contrast of 4 points.", "The absorption of a small sphere of it in water has no strong, clear peak between 0.5 and 5 eV, but rises to 112 μm² per μm³ by 5 eV. The sphere's plasmon needs ε₁ near −3.5 and a small ε₂.", "From 6.22 eV to 7.25 eV, ε₁ is negative for one polarisation and positive for another, and that is the widest of several such stretches. But to count as hyperbolic it has to be larger in size than ε₂ in both, and no such range is 0.05 eV wide. Within that stretch it comes nearest at 6.56 eV, where ε is 0.06 + 4.4i along a, 0.47 + 4.2i along b and −0.51 + 4.4i along c."]}, "run_times": {"this_property": ["r²SCAN single point with independent-particle optics (10 atoms, 480 k-points, 240-point k-mesh for the optics, 171 bands, k·p interpolation between the k-points): 2.6 min on 4 vCPUs (AMD EPYC)."]}}